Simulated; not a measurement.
{"formula": "Ba3Nb2O8", "space_group": "R-3m", "property": "core-level shift in X-ray photoemission", "of": {"line": "Nb 3d", "reference": "niobium, in space group 229"}, "method": {"name": "r²SCAN without spin–orbit coupling, with a core electron taken out of one atom in a supercell of 52 atoms, and the valence electrons relaxed (ΔSCF). Our own script subtracts the reference crystal's result", "program": "VASP 6.6.1, with our DFT code and pydefect 0.10.1 for a charged supercell's images", "known_error": "In our tests on 16 lines of oxides with a gap, 11 shifts were 0.4 to 1.5 eV above the measured ones, by 1.1 on average, and the others, which were Ti's and those of the narrow-gap Bi₂O₂Se, were up to 0.8 below them."}, "notes": ["The hole leaves the supercell charged. The screening part includes a correction of +0.60 eV for its periodic images, with the electrons' permittivity of 3.5 to 3.6 that our DFT code gives in r²SCAN.", "Counted from the valence band's top, as the known error's measurements of such crystals are too, a shift tells as much of that top as of the atom's charge. Counted from the Fermi level, as most spectra are, the line would lie higher by up to that top's real distance from the conduction band. The top is r²SCAN's, whose error differs between kinds of state, so a small shift between two crystals with unlike tops may be the functional's.", "A positive shift is a higher binding energy than the reference's. The initial-state part is from the level's depth in the ground state, and the screening part is positive where the hole is screened less well than in the reference. Satellites, vibrations and surfaces are left out.", "The level's depth is from the crystal's own cell, and the screening part from two runs of the supercell with the same settings, with the hole and without. There the hole's atom is a species of its own, and the others may have softer PAW files.", "The reference was calculated at its measured structure.", "The remaining notes are on the crystal's structure and ground state.", "In a wide-gap oxide of Ti, V, Nb, Ta, Mo or W, the gap in r²SCAN is typically 0 to 15% below the measured edge of absorption, by our tests."], "values": {"binding_energy_from_the_valence_band_top_eV": 203.43, "binding_energy_shift_eV": 1.13, "initial_state_part_eV": -1.18, "screening_part_eV": 2.31, "counted_from": "the valence band's top", "reference_counted_from": "the Fermi level"}, "structure": {"cell": {"a": 6.062, "c": 21.362}, "sites": [["Ba", "3a", 0, 0, 0], ["Ba", "6c", 0, 0, 0.1993], ["Nb", "6c", 0, 0, 0.4056], ["O", "6c", 0, 0, 0.3196], ["O", "18h", 0.1663, 0.8337, 0.5655]], "relaxed_in": "r²SCAN", "starting_structure": "a measured one from the Crystallography Open Database"}, "ground_state": {"method": "r²SCAN", "program": "our DFT code", "energy_above_hull_meV_per_atom": 24, "magnetic_order": "none"}, "run_times": {"this_property": ["Our DFT code, r²SCAN DFPT permittivity and Born charges with their ground state (13 atoms, 50 k-points): 22 s on 16 vCPUs (AMD EPYC).", "pydefect, image-charge correction: 1 s on 4 vCPUs (Intel Xeon).", "Its runs, timed or not, include those on its reference."]}}